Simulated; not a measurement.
{"formula": "NaBS2O8", "space_group": "P2/c", "property": "band gap", "method": {"name": "HSE06, without phonons or spin–orbit coupling, but for the values that name the coupling", "program": "dft"}, "structure": {"cell": {"a": 5.513, "b": 7.535, "c": 7.77, "beta": 108.78}, "sites": [["Na", "2e", 0, 0.066, 0.25], ["B", "2f", 0.5, 0.5457, 0.25], ["S", "4g", 0.3685, 0.2746, 0.0051], ["O", "4g", 0.1628, 0.1535, 0.9927], ["O", "4g", 0.3224, 0.4422, 0.1038], ["O", "4g", 0.3257, 0.3406, 0.8111], ["O", "4g", 0.3747, 0.2121, 0.4131]], "relaxed_in": "r²SCAN", "starting_structure": "a calculated one from the Materials Project"}, "values": {"band_gap_eV": 8.24, "gap_type": "direct", "valence_top_at": "Γ", "conduction_bottom_at": "Γ", "least_direct_gap_eV": 8.24, "band_gap_with_spin_orbit_eV": 8.24}, "ground_state": {"method": "r²SCAN", "program": "dft", "energy_above_hull_meV_per_atom": 0, "band_gap_eV": 7.02, "magnetic_order": "none"}, "notes_on_the_results": {"notes": ["Spin–orbit coupling doesn't change the gap in r²SCAN on this structure, and so is taken not to change HSE06's."], "on_the_method": {"known_error": "In our tests on 19 crystals other than halides to which it gave over 6 eV, HSE06 missed the measured gap, mostly an edge of absorption, by 0.65 eV on average, and was usually too narrow."}}, "run_times": {"this_property": ["HSE06 single point with band energies (24 atoms, 20 k-points, bands at 6 k-points): 19 s on 16 vCPUs (AMD EPYC).", "r²SCAN+SOC single point with band energies (24 atoms, 36 k-points, with a search for the band edges over many further k-points): 16 s on 16 vCPUs (AMD EPYC).", "Together these used 9.3 vCPU-minutes.", "Of these, the runs added for a study of the band edges with spin–orbit coupling (methods run: r²SCAN+SOC) used 4.3 vCPU-minutes.", "A calculation may also rest on runs that weren't added for it."]}}